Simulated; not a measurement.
{"formula": "Ca2CoIr2", "space_group": "Immm", "property": "orbital make-up of the electronic states", "method": {"name": "r²SCAN, with Löwdin's projections of the states", "program": "our DFT code", "known_error": "In our tests on 61 crystals, our DFT code and VASP agreed within 0.05 eV on a centre and 1 point on a share nine times in ten, but another choice of orbitals often changes a share by 10 to 60% of itself, and typically moves a centre by 0.1 eV, or by 0.3 for an early metal's d and 0.7 for a metal's p."}, "notes": ["Our DFT code projects the states on free atoms' orbitals, made orthogonal by Löwdin's method, and our own script averages over energy, so counts and shares are approximate.", "A shell's centre is the mean energy of the middle 80% of its filled states, over all its element's atoms, and its marks are the means around their 10% and 90% points. Its count includes its share of the bonds, so a formally empty shell has one too.", "Energies are from the Fermi level, and states are counted down to −12 eV. A shell may have gaps between its marks, so its centre is a mean and needn't be a level. Weight in a distant band can pull a mark far out, and the centre too.", "Densities of states are of both spins, and are converged to about 5%, except beside narrow peaks and in dips. Those at the Fermi level are averaged over about 0.1 eV, so beside a steep edge they take in its tail.", "The rest of the states lies in shells that aren't named, such as most elements' outer s, or in no orbital, as between the atoms. Most metals' empty p shells aren't projected on, so their neighbours' counts and shares take in part of that weight.", "The empty d shell of Ca is projected on for the shares, and not for the counts.", "The d shell of Ca is wide enough to take in part of the neighbours' states, so its weight at the Fermi level can be too high.", "These states are calculated without spin–orbit coupling, which would split Ir 5d.", "The remaining notes are on the crystal's structure and ground state.", "r²SCAN puts the magnetic metals Cr, Fe and Co too low in energy beside many of their compounds, so one that has been made can seem unstable, most of all where that element is among its competing phases.", "r²SCAN can give a metal moments that are too large, or that the real one lacks, and can choose the wrong order."], "structure": {"cell": {"a": 4.249, "b": 5.148, "c": 9.133}, "sites": [["Ca", "4i", 0, 0, 0.303], ["Co", "2b", 0, 0.5, 0.5], ["Ir", "4g", 0, 0.26, 0]], "relaxed_in": "r²SCAN", "starting_structure": "a calculated one from the Alexandria database"}, "values": {"filled_shells": {"Co 3d": {"electrons_per_atom": 7.7, "centre_eV": -2.61, "lower_mark_eV": -4.4, "upper_mark_eV": -0.8}, "Ir 5d": {"electrons_per_atom": 8.3, "centre_eV": -2.84, "lower_mark_eV": -4.6, "upper_mark_eV": -1.1}}, "states_at_the_fermi_level_per_eV_per_atom": 0.42, "mean_states_per_eV_per_atom_in_ranges_from_the_fermi_level": {"−1.5 to 0 eV": 0.72, "−0.3 to 0 eV": 0.48, "0 to 0.3 eV": 0.45, "0 to 1.5 eV": 0.7}, "shares_at_the_fermi_level_percent": {"Ir 5d": 50, "Co 3d": 15, "Ca 3d": 12, "the rest": 23}, "states_at_the_fermi_level_per_eV_per_atom_of_its_element": {"Ca 3d": 0.12, "Co 3d": 0.32, "Ir 5d": 0.52}}, "ground_state": {"method": "r²SCAN", "program": "our DFT code", "energy_above_hull_meV_per_atom": 5, "magnetic_order": "antiferromagnetic"}, "notes_on_the_results": {"notes": ["Within 1.5 eV of the Fermi level the density of states, per eV and atom and averaged over about 0.1 eV, is highest (1.16) at −0.80 eV. It stays above half of that from −1.08 to −0.48 eV. Within 1.5 eV of the Fermi level it is lowest (0.41) at +0.10 eV."]}, "run_times": {"this_property": ["Our DFT code, r²SCAN single point with density of states, 2 runs (10 atoms, 294 k-points, 1,690-point k-mesh for the density of states, spin-polarised): 1.9 to 2.1 min each on 16 vCPUs (AMD EPYC).", "Of these, the runs added for the analysis of the shells (methods run: r²SCAN) used 30 vCPU-minutes.", "Of these, the runs added for the analysis of the Fermi level (methods run: r²SCAN) used 33 vCPU-minutes.", "A calculation may also rest on runs that weren't added for it."]}}